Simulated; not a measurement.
{"formula": "C10H18P2Sn", "space_group": "C2/c", "property": "electric field gradients and quadrupole couplings", "method": {"name": "r²SCAN+rVV10", "program": "dft", "known_error": "In our tests on 74 crystals, 83 quadrupole couplings of various elements lay typically 10% from the measured ones, and within 25% four times in five, though small ones can be far off."}, "notes": ["The gradients are for atoms at rest. Vzz is the tensor's principal value of largest size. A coupling is the size of eQVzz/h, for the isotope's tabulated quadrupole moment Q (Stone, IAEA, INDC(NDS)-0833, 2021). A site's number counts its element's sites in the structure's order.", "Spin–orbit coupling is left out, which can move the gradients at and beside Sn. In our tests it moved some heavy elements' by next to nothing, and Bi's in Bi₂Se₃ by over half.", "Our tests had no ²H. Where water or a CH₃, NH₃ or NH₄ group turns, a measured coupling is an average, and can be far smaller.", "The remaining notes are on the crystal's structure and ground state.", "In a crystal of molecules, the gap in r²SCAN+rVV10 was typically 35 to 45% narrower than by G₀W₀ in our tests."], "values": {"sites": {"Sn": {"Vzz_1e21_V_per_m2": 0.41, "asymmetry": 0.09}, "C1": {"Vzz_1e21_V_per_m2": 1.51, "asymmetry": 0.4}, "C2": {"Vzz_1e21_V_per_m2": 0.49, "asymmetry": 0.29}, "C3": {"Vzz_1e21_V_per_m2": 0.5, "asymmetry": 0.31}, "C4": {"Vzz_1e21_V_per_m2": 0.63, "asymmetry": 0.44}, "C5": {"Vzz_1e21_V_per_m2": 0.47, "asymmetry": 0.22}, "P": {"Vzz_1e21_V_per_m2": -8.74, "asymmetry": 0.29}, "H1": {"Vzz_1e21_V_per_m2": 2.76, "asymmetry": 0.03, "Vzz_axis": "towards a neighbouring C", "isotope": "2H", "quadrupole_coupling_size_MHz": 0.191, "highest_NQR_line_MHz": 0.144}, "H2": {"Vzz_1e21_V_per_m2": 2.75, "asymmetry": 0.02, "Vzz_axis": "towards a neighbouring C", "isotope": "2H", "quadrupole_coupling_size_MHz": 0.19, "highest_NQR_line_MHz": 0.144}, "H3": {"Vzz_1e21_V_per_m2": 2.8, "asymmetry": 0.03, "Vzz_axis": "towards a neighbouring C", "isotope": "2H", "quadrupole_coupling_size_MHz": 0.193, "highest_NQR_line_MHz": 0.147}, "H4": {"Vzz_1e21_V_per_m2": 2.8, "asymmetry": 0.03, "Vzz_axis": "towards a neighbouring C", "isotope": "2H", "quadrupole_coupling_size_MHz": 0.194, "highest_NQR_line_MHz": 0.147}, "H5": {"Vzz_1e21_V_per_m2": 2.81, "asymmetry": 0.03, "Vzz_axis": "towards a neighbouring C", "isotope": "2H", "quadrupole_coupling_size_MHz": 0.194, "highest_NQR_line_MHz": 0.147}, "H6": {"Vzz_1e21_V_per_m2": 2.77, "asymmetry": 0.03, "Vzz_axis": "towards a neighbouring C", "isotope": "2H", "quadrupole_coupling_size_MHz": 0.192, "highest_NQR_line_MHz": 0.145}, "H7": {"Vzz_1e21_V_per_m2": 2.81, "asymmetry": 0.03, "Vzz_axis": "towards a neighbouring C", "isotope": "2H", "quadrupole_coupling_size_MHz": 0.194, "highest_NQR_line_MHz": 0.147}, "H8": {"Vzz_1e21_V_per_m2": 2.77, "asymmetry": 0.03, "Vzz_axis": "towards a neighbouring C", "isotope": "2H", "quadrupole_coupling_size_MHz": 0.191, "highest_NQR_line_MHz": 0.145}, "H9": {"Vzz_1e21_V_per_m2": 2.81, "asymmetry": 0.03, "Vzz_axis": "towards a neighbouring C", "isotope": "2H", "quadrupole_coupling_size_MHz": 0.194, "highest_NQR_line_MHz": 0.147}}}, "structure": {"cell": {"a": 19.471, "b": 5.977, "c": 10.475, "beta": 95.58}, "sites": [["Sn", "4e", 0, 0.0744, 0.25], ["C", "8f", 0.058, 0.2816, 0.7946], ["C", "8f", 0.1323, 0.298, 0.8504], ["C", "8f", 0.1415, 0.1857, 0.9822], ["C", "8f", 0.1521, 0.4538, 0.3665], ["C", "8f", 0.1799, 0.1884, 0.7606], ["P", "8f", 0.0211, 0.3008, 0.6305], ["H", "8f", 0.1079, 0.2633, 0.0475], ["H", "8f", 0.1183, 0.3702, 0.429], ["H", "8f", 0.1288, 0.0079, 0.9757], ["H", "8f", 0.1472, 0.3691, 0.2736], ["H", "8f", 0.1689, 0.0099, 0.7492], ["H", "8f", 0.1738, 0.2659, 0.6654], ["H", "8f", 0.1948, 0.2029, 0.0246], ["H", "8f", 0.2055, 0.4366, 0.4085], ["H", "8f", 0.2339, 0.2074, 0.7986]], "relaxed_in": "r²SCAN+rVV10", "starting_structure": "a measured one from the Crystallography Open Database"}, "ground_state": {"method": "r²SCAN+rVV10", "program": "dft", "energy_above_hull_meV_per_atom": 134, "magnetic_order": "none"}, "notes_on_the_results": {"notes": ["The remaining notes are on the crystal's structure and ground state.", "Its volume ends 5% smaller than in the measured structure from which it began. The calculation leaves out thermal and zero-point expansion."]}, "run_times": {"this_property": ["r²SCAN+rVV10 single point with electric field gradients (62 atoms, 80 k-points): 18 s on 16 vCPUs (AMD EPYC)."]}}